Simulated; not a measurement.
{"formula": "Rh2VSn", "space_group": "I4/mmm", "property": "relaxed structure and ground state", "method": {"name": "revPBE+D3", "program": "dft", "in_general": "The crystal is relaxed with density functional theory in a plane-wave PAW code, using revPBE+D3, with spin. That is revPBE, a GGA functional, with the D3(BJ) correction for dispersion forces. DFT starts from a learned potential's guess (PET-MAD or PET-OMat) where that lies near the starting structure, and from the starting structure too where the guess goes far. A few collinear magnetic orders are tried wherever a moment survives, and the relaxation keeps the starting symmetry unless such an order lowers it. All this is at 0 K, for perfectly ordered crystals, without zero-point energy, spin–orbit coupling or a Hubbard U."}, "caution": "Some of these results are doubtful; see the notes after them.", "structure": {"cell": {"a": 4.008, "c": 7.293}, "sites": [["Rh", "4d", 0, 0.5, 0.25], ["V", "2a", 0, 0, 0], ["Sn", "2b", 0, 0, 0.5]], "relaxed_in": "revPBE+D3", "starting_structure": "a measured one from the Crystallography Open Database", "before_relaxation": {"space_group": "I4/mmm", "cell": {"a": 4.062, "c": 7.291}, "sites": [["Rh", "4d", 0, 0.5, 0.25], ["V", "2a", 0, 0, 0], ["Sn", "2b", 0, 0, 0.5]]}}, "values": {"volume_Å3_per_atom": 14.64, "density_g_per_cm3": 10.65, "formation_energy_eV_per_atom": -0.461, "band_gap_eV": 0.0, "magnetic_order": "ferromagnetic", "net_spin_moment_μB_per_formula_unit": 1.21, "largest_atomic_spin_moment_μB": 1.06}, "measured": ["Measured at an unlisted temperature: a = 4.062 Å and c = 7.291 Å (Suits, Solid State Communications 18, 423, 1976; COD 1522974). The relaxed volume is 2.6% smaller."], "notes_on_the_results": {"notes": ["Relaxed Rh₂VSn: space group I4/mmm, 4 atoms in the primitive cell, 14.64 Å³ per atom, 10.65 g/cm³", "Neighbours: Rh has 4 V at 2.71 Å, 4 Sn at 2.71 Å and 4 Rh at 2.83 Å [cuboctahedron]. V has 8 Rh at 2.71 Å and 4 Sn at 2.83 Å [cuboctahedron]. Sn has 8 Rh at 2.71 Å and 4 V at 2.83 Å [cuboctahedron].", "Formation energy: −0.461 eV per atom, from fcc Rh (space group Fm-3m), bcc V (space group Im-3m) and white Sn (space group I4_1/amd; revPBE+D3 puts this form 96 meV per atom lower than grey Sn).", "Magnetism: undecided, since the lowest states are too close to rank with confidence. One has opposed spins and no net moment, and the results here are for another, which is ferromagnetic, with a net moment of 1.21 μB per formula unit (μ₀M = 0.241 T). The moments within atomic spheres, whose radii are about 0.4 of each atom's shortest bond and so grow with it, are V 1.06 μB.", "This is the lowest state found from eight collinear starts. On the structure relaxed from parallel spins, rougher runs with fewer k-points give the states these energies in meV per V, by the share of V–V pairs that are opposed: parallel, 0; half at 4.01 Å, half at 4.62 Å and none at 7.29 Å, +4.3; half at 4.01 Å, half at 4.62 Å and all at 7.29 Å, +5.0; none at 4.01 Å, all at 4.62 Å and none at 7.29 Å, +8.4; all at 4.01 Å, half at 4.62 Å and all at 7.29 Å, +24. With each relaxed and with the full k-points, the best other state of short period lies 5.4 meV per V higher. An order that turns over less often, as with two layers up and two down, or unevenly, as with one spin in four, lies closer to parallel spins, at +3.9 meV per V with the full k-points, but isn't counted as the best other state. The list leaves out further states, from +24 up.", "Band gap (revPBE+D3): none, so it is a metal. The density of states at the Fermi level, averaged over about 0.1 eV, is 0.91 per eV per atom. Its spin polarisation is 75%, in favour of the majority spin."]}, "run_times": {"this_calculation": ["revPBE+D3 single point, 10 runs: from 3 s (4 atoms, 576 k-points, light settings) to 27 s (16 atoms, 180 k-points, spin-polarised, light settings) on 4 vCPUs, summing to 2.1 min.", "revPBE+D3 single point, 2 runs (spin-polarised): 35 s (8 atoms, 1,728 k-points) and 37 s (16 atoms, 864 k-points) on 16 vCPUs (Intel Xeon).", "revPBE+D3 relaxation (4 atoms, 600 k-points, spin-polarised, 5 steps): 11 s on 4 vCPUs (Intel Xeon).", "revPBE+D3 relaxation, 3 runs (spin-polarised): from 15 s (4 atoms, 3,456 k-points, 4 steps) to 38 s (16 atoms, 864 k-points, 4 steps) on 16 vCPUs, summing to 90 s.", "revPBE+D3 single point with band energies (4 atoms, 3,456 k-points, bands at 301 k-points, spin-polarised): 17 s on 4 vCPUs (AMD EPYC).", "s-dftd3, D3 dispersion energies at several volumes (4 atoms): 2 s on 4 vCPUs (AMD EPYC).", "Together these used 54 vCPU-minutes."]}}